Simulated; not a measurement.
{"formula": "AuCrSe2", "space_group": "R-3m", "property": "electric field gradients and quadrupole couplings", "method": {"name": "r²SCAN", "program": "dft", "known_error": "These runs use the DFT code's usual PAW data, as the ground state did."}, "notes": ["The gradients are for atoms at rest. Vzz is the tensor's principal value of largest size. A coupling is the size of eQVzz/h, for the isotope's tabulated quadrupole moment Q (Stone, IAEA, INDC(NDS)-0833, 2021).", "Spin–orbit coupling is left out, which can move the gradients at and beside Au. In our tests it moved some heavy elements' by next to nothing, and Bi's in Bi₂Se₃ by over half.", "The gradients are those of the magnetic state, whose order, uneven filling of the orbitals or slight distortion can give a site a gradient or an asymmetry that the structure's symmetry forbids. Where it makes a site's atoms differ, the largest is given. An NQR line leaves out the hyperfine field of that order, which would split it.", "The remaining notes are on the crystal's structure and ground state.", "With spin–orbit coupling a gap in r²SCAN is usually too narrow, so it needn't be nearer the real one than the gap without.", "r²SCAN can choose the wrong magnetic order, or give one to a crystal that really has none."], "caution": "The crystal's structure or ground state is in some doubt; see the notes after the results.", "values": {"sites": {"Au": {"Vzz_1e21_V_per_m2": -41.6, "asymmetry": 0.0, "Vzz_axis": "along c (towards a neighbouring Se)", "isotope": "197Au", "quadrupole_coupling_size_MHz": 550, "highest_NQR_line_MHz": 275}, "Cr": {"Vzz_1e21_V_per_m2": 1.41, "asymmetry": 0.0, "isotope": "53Cr", "quadrupole_coupling_size_MHz": 5.12, "highest_NQR_line_MHz": 2.56}, "Se": {"Vzz_1e21_V_per_m2": 12.3, "asymmetry": 0.0}}}, "structure": {"cell": {"a": 3.727, "c": 22.434}, "sites": [["Au", "3a", 0, 0, 0], ["Cr", "3b", 0, 0, 0.5], ["Se", "6c", 0, 0, 0.1076]], "relaxed_in": "r²SCAN", "starting_structure": "a calculated one from the Alexandria database"}, "ground_state": {"method": "r²SCAN", "program": "dft", "energy_above_hull_meV_per_atom": 0, "magnetic_order": "antiferromagnetic"}, "notes_on_the_results": {"notes": ["By Löwdin's projections in the DFT code, Au's d orbitals hold 9.73 electrons, and dxy + dx²−y² − (dxz + dyz)/2 − dz² is +0.22, with z along the axis of Vzz. These counts move charge from anions to cations, so they compare only between sites with like neighbours, and to about 0.03 electron. A positive imbalance makes Vzz more positive, but uneven p orbitals, which aren't counted, often outweigh it.", "The gradient at Au is less sure than the known error says. Those of linear gold(I) were 11 to 38% too small, and those of square-planar gold(III) up to 1.9 mm/s off, most of all where the measured one is near zero.", "The remaining notes are on the crystal's structure and ground state.", "Without a U, the gap in r²SCAN of a compound with moments on an open d shell can be several times too narrow."]}, "run_times": {"this_property": ["r²SCAN single point with electric field gradients (8 atoms, 200 k-points, spin-polarised): 35 s on 4 vCPUs (Intel Xeon).", "r²SCAN single point (8 atoms, 200 k-points, spin-polarised): 21 s on 4 vCPUs (AMD EPYC).", "Together these used 3.7 vCPU-minutes."]}}